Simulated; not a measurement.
{"formula": "Y3CoGe7", "space_group": "Amm2", "property": "electric field gradients and quadrupole couplings", "method": {"name": "r²SCAN", "program": "dft", "known_error": "In our tests on 74 crystals, 83 quadrupole couplings of various elements lay typically 10% from the measured ones, and within 25% four times in five, though small ones can be far off."}, "notes": ["The gradients are for atoms at rest. Vzz is the tensor's principal value of largest size. A coupling is the size of eQVzz/h, for the isotope's tabulated quadrupole moment Q (Stone, IAEA, INDC(NDS)-0833, 2021). A site's number counts its element's sites in the structure's order.", "The remaining notes are on the crystal's structure and ground state.", "r²SCAN puts the magnetic metals Cr, Fe and Co too low in energy beside many of their compounds, so one that has been made can seem unstable, most of all where that element is among its competing phases."], "caution": "Some of these results are doubtful; see the notes after them.", "structure": {"cell": {"a": 4.142, "b": 4.063, "c": 25.279}, "sites": [["Y", "2a", 0, 0, 0], ["Y", "2a", 0, 0, 0.369], ["Y", "2b", 0.5, 0, 0.6858], ["Co", "2b", 0.5, 0, 0.8127], ["Ge", "2a", 0, 0, 0.1806], ["Ge", "2a", 0, 0, 0.5926], ["Ge", "2a", 0, 0, 0.7737], ["Ge", "2b", 0.5, 0, 0.0911], ["Ge", "2b", 0.5, 0, 0.2736], ["Ge", "2b", 0.5, 0, 0.4667], ["Ge", "2b", 0.5, 0, 0.9036]], "relaxed_in": "r²SCAN", "starting_structure": "a calculated one, made by putting other elements into a structure from the Materials Project or the Crystallography Open Database and relaxing it with the learned potential PET-OMat"}, "values": {"sites": {"Y1": {"Vzz_1e21_V_per_m2": 0.88, "asymmetry": 0.5}, "Y2": {"Vzz_1e21_V_per_m2": -1.45, "asymmetry": 0.86}, "Y3": {"Vzz_1e21_V_per_m2": 1.01, "asymmetry": 0.59}, "Co": {"Vzz_1e21_V_per_m2": 1.52, "asymmetry": 0.54, "Vzz_axis": "along a", "isotope": "59Co", "quadrupole_coupling_size_MHz": 15.4, "highest_NQR_line_MHz": 3.2}, "Ge1": {"Vzz_1e21_V_per_m2": 15.1, "asymmetry": 0.14, "isotope": "73Ge", "quadrupole_coupling_size_MHz": 71.5, "highest_NQR_line_MHz": 11.9}, "Ge2": {"Vzz_1e21_V_per_m2": -7.68, "asymmetry": 0.1, "isotope": "73Ge", "quadrupole_coupling_size_MHz": 36.4, "highest_NQR_line_MHz": 6.06}, "Ge3": {"Vzz_1e21_V_per_m2": 15.1, "asymmetry": 0.29, "isotope": "73Ge", "quadrupole_coupling_size_MHz": 71.8, "highest_NQR_line_MHz": 11.9}, "Ge4": {"Vzz_1e21_V_per_m2": -8.77, "asymmetry": 0.16, "isotope": "73Ge", "quadrupole_coupling_size_MHz": 41.6, "highest_NQR_line_MHz": 6.91}, "Ge5": {"Vzz_1e21_V_per_m2": 18.4, "asymmetry": 0.39, "isotope": "73Ge", "quadrupole_coupling_size_MHz": 87.2, "highest_NQR_line_MHz": 14.3}, "Ge6": {"Vzz_1e21_V_per_m2": -10.5, "asymmetry": 0.03, "isotope": "73Ge", "quadrupole_coupling_size_MHz": 49.8, "highest_NQR_line_MHz": 8.3}, "Ge7": {"Vzz_1e21_V_per_m2": 5.82, "asymmetry": 0.49, "isotope": "73Ge", "quadrupole_coupling_size_MHz": 27.6, "highest_NQR_line_MHz": 4.5}}}, "ground_state": {"method": "r²SCAN", "program": "dft", "energy_above_hull_meV_per_atom": 66, "magnetic_order": "none"}, "notes_on_the_results": {"notes": ["At Co, a coarser mesh of k-points changes the gradient by 14%.", "By Löwdin's projections, Co's d orbitals hold 8.06 electrons, and dxy + dx²−y² − (dxz + dyz)/2 − dz² is +0.05, with z along the axis of Vzz. These counts move charge from anions to cations, so they compare only between sites with like neighbours, and to about 0.03 electron. A positive imbalance makes Vzz more positive, but uneven p orbitals, which aren't counted, often outweigh it.", "At Y1, Y2, Y3, Ge1, Ge2, Ge3, Ge4, Ge5, Ge6 and Ge7, a coarser mesh of k-points may change the gradient by up to a quarter, or by 0.04 × 10²¹ V/m² where it is small.", "Where the asymmetry is near 1, Vzz's sign and axis say little."]}, "run_times": {"this_property": ["r²SCAN single point with electric field gradients, 2 runs (11 atoms): 21 s (480 k-points) and 31 s (960 k-points) on 16 vCPUs (AMD EPYC).", "r²SCAN single point (11 atoms, 480 k-points): 24 s on 16 vCPUs (AMD EPYC).", "Together these used 20 vCPU-minutes."]}}